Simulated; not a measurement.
{"series": "Mo(N(CH3)2)4* → Mo(N(CH3)2)3* + N(CH3)2* on tetragonal MoSi₂(112)", "what_changes": "the layer that covers the face", "about": "These values are gathered from the members' own records, and the series may have further members that aren't given here. A pair of members is compared in the methods that have both. The methods disagree on it if two put it in opposite orders, each by more than any stated margin, and it's otherwise too close to tell if one is within that margin. Signs are counted likewise. A percentage is null where the mean size is within the margin. Agreement between methods doesn't show that they're right.", "quantities": [{"quantity": "the top above the free molecule, in eV", "methods_and_checks": ["Plane-wave PAW DFT. rev-vdW-DF2 made the structures and vibrations, from starts that learned potentials proposed, and r²SCAN+rVV10, optB88-vdW and RPBE are single points on those structures. optB88-vdW is close kin to rev-vdW-DF2, so their agreement shows little. RPBE has no dispersion, so it binds large fragments too weakly, to the slab and to each other. A star marks what is adsorbed. Energies are electronic, with no zero-point energy unless they say so. PET-MAD ran with D3 dispersion. A covered cell keeps its whole layer, and no barrier to getting through that is counted. Against 15 barriers of small molecules on Ru, Rh, Ir and NiAl, derived from measurements (three are those of functionals that match molecular beams, one of them RPBE), the mean absolute error was 0.41 eV (46% of the mean size) in rev-vdW-DF2, 0.50 (55%) in r²SCAN+rVV10, 0.35 (39%) in optB88-vdW and 0.16 (18%) in RPBE. On average rev-vdW-DF2 put the 7 from the gas 0.56 eV (77%) too low, the 5 splittings on the surface 0.29 eV (31%) too low and the 3 recombinations 0.28 eV (22%) too high. In rev-vdW-DF2, 29 differences between them of over 0.2 eV (0.87 on average) were 58% off, and 86% had the right sign. So rev-vdW-DF2 missed our pass mark (0.2 eV and 25%, with differences under 50% off and 85% right in sign). RPBE met it. Trends between faces are barely tested. No measured case had a halogen, a precursor or a large ligand, or was on Mo or a silicide. That check is of clean faces. Among spectators only two values were checked, water's binding among O on Ru and CO's barrier to burning among O on Rh (with 0.44 of a layer, against the measured 0.5), and the mean absolute error was 0.18 eV (20% of the mean size) in rev-vdW-DF2, 0.33 (37%) in r²SCAN+rVV10, 0.18 (21%) in optB88-vdW and 0.27 (30%) in RPBE. These are too few for a pass."], "members": [{"member": "N(CH3)2*, 2 in the cell, or 1.2 a nm²", "note": "Its own record lists doubts.", "rev-vdW-DF2": -3.19, "r²SCAN+rVV10": -3.49, "optB88-vdW": -3.32, "RPBE": -0.15}, {"member": "N(CH3)2*, 6 in the cell, or 3.6 a nm²", "note": "Its own record lists doubts.", "rev-vdW-DF2": 0.77, "r²SCAN+rVV10": 0.3, "optB88-vdW": 0.53, "RPBE": 3.47}, {"member": "CH3*, 8 in the cell, or 4.8 a nm²", "note": "Its own record lists doubts. ", "rev-vdW-DF2": 1.54, "r²SCAN+rVV10": 1.5, "optB88-vdW": 1.27, "RPBE": 5.47}, {"member": "H*, 8 in the cell, or 4.8 a nm²", "note": "Its own record lists doubts.", "rev-vdW-DF2": -2.76, "r²SCAN+rVV10": -2.93, "optB88-vdW": -2.78, "RPBE": 0.3}, {"member": "I*, 8 in the cell, or 4.8 a nm²", "note": "On the lowest proposed path DFT couldn't converge this step's saddle, so the barrier is only an estimate, which may be too high or too low. Its own record lists doubts. ", "rev-vdW-DF2": -0.24, "r²SCAN+rVV10": -0.51, "optB88-vdW": -0.48, "RPBE": 2.72}, {"member": "Cl*, 10 in the cell, or 6.1 a nm²", "note": "Its own record lists doubts. ", "rev-vdW-DF2": 0.04, "r²SCAN+rVV10": -0.25, "optB88-vdW": -0.14, "RPBE": 4.79}, {"member": "Si*, 26 in the cell, or 15.7 a nm²", "note": "Its own record lists doubts.", "rev-vdW-DF2": -2.22, "r²SCAN+rVV10": -2.52, "optB88-vdW": -2.3, "RPBE": 0.26}, {"member": "Mo*, 32 in the cell, or 19.4 a nm²", "rev-vdW-DF2": -4.85, "r²SCAN+rVV10": -5.39, "optB88-vdW": -4.95, "RPBE": -1.79}], "agreement": {"margin": 0.05, "all methods but RPBE": {"on_each_member's_sign": {"agree": 7, "disagree": 0, "too_close_to_tell": 1}, "on_each_pair's_order": {"agree": 28, "disagree": 0}}, "all methods": {"on_each_member's_sign": {"agree": 4, "disagree": 4}, "on_each_pair's_order": {"agree": 26, "disagree": 1, "too_close_to_tell": 1}}, "r²SCAN+rVV10 against rev-vdW-DF2": {"on_each_member's_sign": {"agree": 7, "disagree": 0, "too_close_to_tell": 1}, "on_each_pair's_order": {"agree": 28, "disagree": 0}, "mean_difference": -0.298, "mean_absolute_difference_as_percent_of_the_mean_size": 15.2, "mean_absolute_difference_in_changes_between_members_as_percent_of_their_mean_size": 6.8}, "optB88-vdW against rev-vdW-DF2": {"on_each_member's_sign": {"agree": 7, "disagree": 0, "too_close_to_tell": 1}, "on_each_pair's_order": {"agree": 28, "disagree": 0}, "mean_difference": -0.158, "mean_absolute_difference_as_percent_of_the_mean_size": 8.1, "mean_absolute_difference_in_changes_between_members_as_percent_of_their_mean_size": 4.0}, "RPBE against rev-vdW-DF2": {"on_each_member's_sign": {"agree": 4, "disagree": 3, "too_close_to_tell": 1}, "on_each_pair's_order": {"agree": 26, "disagree": 1, "too_close_to_tell": 1}, "mean_difference": 3.25, "mean_absolute_difference_as_percent_of_the_mean_size": 166.4, "mean_absolute_difference_in_changes_between_members_as_percent_of_their_mean_size": 29.8}}}]}